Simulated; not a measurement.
{"what": "the Cl 2p, Hf 4f, Ta 4f and O 1s XPS lines at a defect", "defect": "Cl in place of O", "place": "2.2 Å from the electrode's outer plane at interface 1", "stack": "monoclinic HfO₂(001) between TaN(001) electrodes", "series": ["XPS lines: Impurities in place of O at interface 1, in a stack of monoclinic HfO₂(001) between TaN(001) electrodes, by the element", "XPS lines: Cl in place of O at the interface, for monoclinic HfO₂ between electrodes, by the electrode"], "model": "The clean cell has 310 atoms and an area of 132 Å², with sides of 11.5 and 11.6 Å. It repeats the electrode and the oxide with no vacuum, so it's a shorted capacitor with two interfaces, whose outer planes of metal are 19.0 Å apart. The electrode is 5 atomic planes of stoichiometric rock-salt TaN(001). It's strained by +3.4% and +2.0% in the plane, to fit the oxide, which has r²SCAN's lattice. The oxide has its exact formula, with no further oxygen for the electrode. From interface 1 to 2, its planes of 10 cations have 12, 18, 20, 20, 20, 19 and 11 O atoms before, between and after them. The electrode has drawn O outwards, so that the oxide's outer layers are rebuilt and have O vacancies of their own. The learned potential PET-MAD annealed its faces from 2200 K, with springs that kept the electrode whole and the layers from mixing. r²SCAN took the lowest of 2 such stacks, tried 28 local disturbances on it (none of the last round lowered it by over 0.06 eV), and relaxed its atoms and period. It is one model, and a real interface has many structures. ", "method": "XPS binding energies by ΔSCF in VASP 6.6.1, with plane waves to 420 eV and PAW potentials, in the meta-GGA r²SCAN, the meta-GGA LAK and the GGA PBEsol, each self-consistent. A binding energy is the total energy with one core electron taken from one atom, less the ground state's, with the atoms held. The valence electrons relax about the hole. The hole is spherical and has no spin, and the other core electrons are frozen, so there are no multiplets, spin–orbit splittings, satellites or widths. The structures were relaxed beforehand in our DFT code's r²SCAN. The runs have the one k-point (¼, ¼, 0), 0.2 eV of Gaussian smearing and no spin. The electron goes to the Fermi level, so the cell stays neutral. The hole's periodic images are removed by this study's own model of a Gaussian charge between grounded plates, with the oxide's calculated optical permittivity. The metal's electrons screen the hole, partly on its own atom, whose gain is counted in the bands within about 1 eV of the Fermi level. Holes are made only in the metal and within about 5.5 Å of it, since in so small a cell a further one and its images can pull the oxide's conduction band down to the Fermi level. The defect has the lowest form that a search found near its site, from starts that were built by rule or proposed by learned potentials. It's named as it was built, and its bonds show what it became. Only a few of the added and near atoms have a hole. Most near ones were picked for a bond to an added atom or for the largest change of their potential in our DFT code, so they aren't typical. The Fermi level sets its charge. Its own images are removed by that model too, with the static permittivity and a charge that is fitted to the far atoms' levels. The PAW files are Cl_GW, Hf_sv_GW, N, O and Ta_sv_GW. Where mixing didn't settle, a run went on by direct minimisation, and any error from FEXCP is that first try's.", "known_errors": "Against measurements, this study's HSE06 values (r²SCAN's at metals) were off on average by 0.32 eV (28.4%) in 55 shifts of atoms at interfaces or defects (with the right sign in 50 of the 51 of 0.3 eV or more), 0.33 eV (12.1%) in 16 shifts between layers (with the right sign in 16 of the 16 of 0.3 eV or more) and 0.42 eV (42% of a typical shift of 1 eV) in 38 lines counted from another element's or from a metal's Fermi level. Our marks are 25% with nine right signs in ten for each of the first two groups, and 0.5 eV for the third. By those, the first misses. Without GeO₂'s values, whose miss led us to change Ge's PAW file, the first group was 0.29 eV (26.6%) off, and the first misses. 49 more measured values have no calculated one. A measured peak's assignment to a bonding is itself often inferred, and some were measured on another shell, as Ga's and Ge's 3d. Of the shifts in the first two groups, O's 12 were 0.50 eV (32.1%) off. As a test of the frozen core, HSE06's shifts between gas molecules were set against all-electron ΔSCF in PySCF: Cl 2p was, on average over 2 shifts, 0.04 eV (4%) too large; Hf 4f was, on average over 3 shifts, 0.29 eV (21%) too large; Ta 4f was, in one shift, 0.02 eV (1%) too small; O 1s was, on average over 15 shifts, 0.02 eV (1%) off. The oxide's binding energies include this model's interface dipole, and are probably too high: against 18 measurements, such stacks' barriers for electrons in our DFT code's HSE06 were 0.8 eV off on average (25%) with oxidised interfaces and 1.3 eV (42%) with stoichiometric ones, mostly too low. In r²SCAN, in two stacks on Ru, a 4 × 4 mesh of k-points lowered the metal's line by 0.12 to 0.13 eV, which can be most of a metal atom's shift, and six of the oxide's by up to 0.06 eV (6% of a shift of 1 eV). In four stacks, twice the area moved eight of the oxide's lines by −0.07 to +0.12 eV. It raised most those whose hole draws part of an electron into the oxide, as happens where the barrier is low. ", "notes": ["The electrode has drawn O outwards, so that the oxide's outer layers are rebuilt and have O vacancies of their own. ", "No value is given where the hole and its periodic images pull an empty level of the oxide down to the Fermi level, and so draw electrons from the metal, which sudden photoemission need not do. That is so in r²SCAN, LAK and PBEsol for Hf266 in the clean stack and Hf173 in the clean stack.", "A hole within 3.5 Å of the metal can take much of an electron from it. Its value is then that of this well-screened state, which lies up to about 1 eV under the poorly screened one, may hold only part of the line's intensity, and doesn't count in a mean line. That is so in r²SCAN, LAK and PBEsol for Hf292 in the clean stack, Hf147 in the clean stack and Hf147 with the defect."], "conventions": "A shift is positive where the binding energy is higher, and counts from a layer's mean line in the clean stack: Hf 4f and O 1s from that of the monoclinic HfO₂(001) and Ta 4f from that of the electrode. A mean line is that of the layer's regular inner atoms, with their mean initial state and the mean screening of up to three of them. In the oxide they are those 3 to 5.5 Å from the metal, which screens them more than it would a thick film, and so unevenly that this zero is uncertain by a few tenths of an eV. A shift's initial-state part is that of the core's Kohn–Sham level in the ground state, and its final-state part is the rest, which comes from how the hole is screened. Each binding energy is calculated as a difference from the same line in a gas, and put on an absolute scale by the measured Cl 2p₃/₂ at 207.22 eV in HCl (as given in Jolly, Lawrence Berkeley Laboratory report LBL-2565, 1974, on an old scale that is probably about 0.2 eV low) and O 1s at 539.9 eV in H₂O (as given in Huang, J. Chem. Theory Comput., 20, 7990, 2024). A shift uses no measured value. Bader charges are our DFT code's, in r²SCAN, without the hole. Atoms keep their numbers in the clean stack. A depth counts from the plane that divides two layers, which an interface's own atoms can lie on either side of. Added atoms follow the last. A change is an atom's binding energy with the defect, less its own in the clean stack. Places in Å count from the defect's centre, with z across the layers.", "mean_lines_of_the_clean_stack": [{"line": "Ta 4f", "layer": "electrode", "inner_atoms": 15, "of_which_a_hole_counts_in_the_mean": 1, "shift_eV": "the zero", "Ta 4f binding energy from the Fermi level, less that of gaseous TaF₅ from the vacuum, eV": {"r²SCAN": -11.95, "LAK": -11.87, "PBEsol": -11.5}, "standard_deviation_of_their_initial_state_shifts_in_PBEsol_eV": 0.22}, {"line": "Hf 4f", "layer": "monoclinic HfO₂(001)", "inner_atoms": 15, "of_which_a_hole_counts_in_the_mean": 0, "shift_eV": "the zero", "standard_deviation_of_their_initial_state_shifts_in_PBEsol_eV": 0.36}, {"line": "O 1s", "layer": "monoclinic HfO₂(001)", "inner_atoms": 36, "of_which_a_hole_counts_in_the_mean": 3, "shift_eV": "the zero", "O 1s binding energy from the Fermi level, eV": {"r²SCAN": 531.67, "LAK": 531.7, "PBEsol": 531.68}, "standard_deviation_of_their_initial_state_shifts_in_PBEsol_eV": 0.31, "part of the line that is screening by the other layers, in the continuum model, eV": -0.33}], "the_same_atoms_in_the_clean_stack": [{"atom": "Hf147", "place": "3.3 Å into the monoclinic HfO₂(001) from the electrode's outer plane at interface 1", "bonds_angstrom": {"O137": 2.035, "O153": 2.037, "O132": 2.056, "O167": 2.072, "O156": 2.141, "O162": 2.194}, "bader_charge": 2.67, "Hf 4f binding energy from the Fermi level, less that of gaseous HfF₄ from the vacuum, eV": {"r²SCAN": -8.36, "LAK": -8.2, "PBEsol": -8.38}, "its_gain_of_electrons_with_the_hole_in_r²SCAN": 0.62}, {"atom": "Ta129", "place": "in the electrode's outer plane at interface 1", "bonds_angstrom": {"N121": 2.055, "N122": 2.122, "O132": 2.14, "N99": 2.143, "N127": 2.201}, "bader_charge": 2.14, "Ta 4f shift, eV": {"r²SCAN": 0.4, "LAK": 0.41, "PBEsol": 0.34}, "parts_of_PBEsol's_shift_eV": {"initial_state": 0.31, "final_state": 0.03}, "Ta 4f binding energy from the Fermi level, less that of gaseous TaF₅ from the vacuum, eV": {"r²SCAN": -11.55, "LAK": -11.45, "PBEsol": -11.16}}, {"atom": "O136", "place": "2.0 Å into the monoclinic HfO₂(001) from the electrode's outer plane at interface 1", "bonds_angstrom": {"Hf142": 1.936, "Hf146": 2.025, "Ta128": 2.282}, "bond_angles_degrees": [99, 126, 135], "bader_charge": -1.32, "O 1s shift, eV": {"r²SCAN": -0.49, "LAK": -0.5, "PBEsol": -0.42}, "parts_of_PBEsol's_shift_eV": {"initial_state": -0.29, "final_state": -0.13}, "O 1s binding energy from the Fermi level, eV": {"r²SCAN": 531.18, "LAK": 531.19, "PBEsol": 531.25}, "its_gain_of_electrons_with_the_hole_in_r²SCAN": 0.0}], "with_the_defect": [{"place": "2.2 Å into the monoclinic HfO₂(001) from the electrode's outer plane at interface 1", "new_bonds_angstrom": {"Ta129–Cl311": 2.48, "Hf142–O166": 2.06, "Hf142–Cl311": 2.56, "Hf147–Cl311": 2.52}, "atoms_with_a_hole": [{"atom": "Cl311", "which": "added", "place": "2.2 Å into the monoclinic HfO₂(001) from the electrode's outer plane at interface 1", "bonds_angstrom": {"Ta129": 2.48, "Hf147": 2.523, "Hf142": 2.559}, "bond_angles_degrees": [94, 111, 138], "bader_charge": -0.77, "Cl 2p₃/₂ binding energy from the Fermi level, eV": {"r²SCAN": 200.95, "LAK": 201.12, "PBEsol": 200.81}, "its_gain_of_electrons_with_the_hole_in_r²SCAN": 0.04}, {"atom": "Hf147", "which": "bonded to the added Cl", "place": "3.5 Å into the monoclinic HfO₂(001) from the electrode's outer plane at interface 1", "bonds_angstrom": {"O153": 1.988, "O137": 2.002, "O167": 2.007, "O156": 2.092, "O162": 2.255, "Cl311": 2.523}, "bader_charge": 2.62, "Hf 4f binding energy from the Fermi level, less that of gaseous HfF₄ from the vacuum, eV": {"r²SCAN": -8.42, "LAK": -8.27, "PBEsol": -8.42}, "its_gain_of_electrons_with_the_hole_in_r²SCAN": 0.73, "change_eV": {"r²SCAN": -0.07, "LAK": -0.08, "PBEsol": -0.04}, "parts_of_PBEsol's_change_eV": {"initial_state": 0.16, "final_state": -0.2}}, {"atom": "Ta129", "which": "bonded to the added Cl", "place": "in the electrode's outer plane at interface 1", "bonds_angstrom": {"N99": 2.075, "N121": 2.113, "N122": 2.134, "N127": 2.208, "Cl311": 2.48, "N111": 2.747}, "bader_charge": 1.96, "Ta 4f shift, eV": {"r²SCAN": 0.25, "LAK": 0.27, "PBEsol": 0.23}, "parts_of_PBEsol's_shift_eV": {"initial_state": 0.19, "final_state": 0.04}, "Ta 4f binding energy from the Fermi level, less that of gaseous TaF₅ from the vacuum, eV": {"r²SCAN": -11.69, "LAK": -11.6, "PBEsol": -11.28}, "change_eV": {"r²SCAN": -0.15, "LAK": -0.14, "PBEsol": -0.12}, "parts_of_PBEsol's_change_eV": {"initial_state": -0.12, "final_state": 0.0}}, {"atom": "O136", "which": "3.1 Å from the defect's centre", "place": "2.0 Å into the monoclinic HfO₂(001) from the electrode's outer plane at interface 1", "bonds_angstrom": {"Hf142": 1.894, "Hf146": 2.122, "Ta128": 2.22}, "bond_angles_degrees": [101, 128, 129], "bader_charge": -1.3, "O 1s shift, eV": {"r²SCAN": 0.05, "LAK": 0.06, "PBEsol": 0.06}, "parts_of_PBEsol's_shift_eV": {"initial_state": 0.14, "final_state": -0.08}, "O 1s binding energy from the Fermi level, eV": {"r²SCAN": 531.72, "LAK": 531.75, "PBEsol": 531.74}, "its_gain_of_electrons_with_the_hole_in_r²SCAN": 0.01, "change_eV": {"r²SCAN": 0.54, "LAK": 0.56, "PBEsol": 0.48}, "parts_of_PBEsol's_change_eV": {"initial_state": 0.44, "final_state": 0.04}}], "near_atoms_angstrom": {"Cl311": [0.0, 0.0, 0.0], "Ta129": [-0.41, 0.5, -2.39], "Hf147": [0.42, 2.12, 1.31], "Hf142": [1.6, -1.42, 1.4], "O162": [0.91, 0.29, 2.53], "N127": [-0.19, -1.69, -2.26], "O153": [-1.54, 1.87, 1.48], "O138": [-2.37, -1.57, -0.25], "N121": [1.61, 1.1, -2.19], "O157": [-0.1, -2.25, 2.11], "O136": [2.02, -2.39, -0.17], "Hf144": [-3.21, 0.35, 0.04], "N122": [-1.28, 2.43, -2.08], "Ta128": [2.09, -1.7, -2.28], "Hf148": [-1.76, -2.88, 1.07], "O137": [0.95, 3.46, -0.08], "O151": [3.24, -0.4, 1.52]}, "PBEsol's initial-state changes of the near atoms' lines, with no hole, eV": {"Ta129 4f": -0.12, "Hf147 4f": 0.16, "Hf142 4f": 0.06, "O162 1s": 0.15, "N127 1s": -0.05, "O153 1s": -0.14, "O138 1s": 0.03, "N121 1s": 0.16, "O157 1s": 0.14, "O136 1s": 0.44, "Hf144 4f": -0.08, "N122 1s": 0.07, "Ta128 4f": 0.19, "Hf148 4f": 0.19, "O137 1s": 0.17, "O151 1s": 0.11}}], "agreement_of_the_functionals_on_the_changes": {"margin": 0.1, "all methods": {"on_each_atom's_sign": {"agree": 2, "disagree": 0, "too_close_to_tell": 1}, "on_each_pair's_order": {"agree": 2, "disagree": 0, "too_close_to_tell": 1}}, "LAK against r²SCAN": {"on_each_atom's_sign": {"agree": 2, "disagree": 0, "too_close_to_tell": 1}, "on_each_pair's_order": {"agree": 2, "disagree": 0, "too_close_to_tell": 1}, "mean_difference": 0.00667, "mean_absolute_difference_as_percent_of_the_mean_size": 5.3, "mean_absolute_difference_in_changes_between_atoms_as_percent_of_their_mean_size": 4.3}, "PBEsol against r²SCAN": {"on_each_atom's_sign": {"agree": 2, "disagree": 0, "too_close_to_tell": 1}, "on_each_pair's_order": {"agree": 2, "disagree": 0, "too_close_to_tell": 1}, "mean_difference": 0.0, "mean_absolute_difference_as_percent_of_the_mean_size": 15.8, "mean_absolute_difference_in_changes_between_atoms_as_percent_of_their_mean_size": 13.0}}, "median minutes for one hole on 32 CPUs, with each functional starting from the last one's orbitals": {"PBEsol": 16.7, "r²SCAN": 14.5, "LAK": 16.3}, "run_times": ["single points of the ground state in VASP, in PBEsol, then r²SCAN, then LAK, 2 runs (310 atoms): 1,639 to 2,377 s each on 32 vCPUs (AMD EPYC).", "single points with a core hole in VASP, in PBEsol, then r²SCAN, then LAK, 14 runs (310 atoms): 1,307 to 6,089 s each on 32 vCPUs (AMD EPYC, Intel Xeon)."]}